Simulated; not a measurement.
{"formula": "NiAlAs", "space_group": "F-43m", "property": "band gap", "method": {"name": "HSE06, without phonons or spin–orbit coupling", "program": "dft", "known_error": "In our tests HSE06 closed several narrow gaps, of up to 0.3 eV, and an optical one of 0.75 eV. A zero can also be false where the real crystal has a lower symmetry."}, "structure": {"cell": {"a": 5.616}, "sites": [["Ni", "4a", 0, 0, 0], ["Al", "4c", 0.25, 0.25, 0.25], ["As", "4d", 0.75, 0.75, 0.75]], "relaxed_in": "r²SCAN", "starting_structure": "a calculated one from the Open Quantum Materials Database"}, "values": {"band_gap_eV": 0.0}, "ground_state": {"method": "r²SCAN", "program": "dft", "energy_above_hull_meV_per_atom": 81, "band_gap_eV": 0.0, "magnetic_order": "none"}, "run_times": {"this_property": ["HSE06 single point with band energies (3 atoms, 7×7×7 k-mesh, bands at 3 k-points): 12 s on 16 vCPUs (AMD EPYC)."]}}